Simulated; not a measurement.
{"formula": "Cd2ZnTe2Se", "space_group": "Cmc2_1", "property": "point defect", "of": {"defect": "Sm on Cd's site"}, "method": {"name": "HSE06 supercell at one k-point, with the atoms held where r²SCAN+rVV10 left them after a search in PBEsol, and corrected for its size, with the 4f electrons of Sm held in the core, as many as Sm³⁺ has", "program": "VASP 6.6.1, with our DFT code for the band gap and the permittivities, and pydefect 0.10.1 for the correction", "known_error": "This sort of defect wasn't checked systematically, but donors' levels deeper than 0.1 eV were 0.3 eV from measured ones on average, and anion vacancies' 0.5 eV; any level at which the 4f shell of Sm gains or loses an electron is missing, and so is any charge that needs one."}, "notes": ["Charges from +1 to −3 were calculated, in a supercell of 48 atoms whose images lie 10.4 Å apart. There, at one mean-value k-point, away from Γ, VASP relaxed 22 defect structures with PBEsol, and then, with r²SCAN+rVV10, the best at each charge that the defect held. A relaxation stops, often at its first step in the second functional, once it is predicted to gain under 4 meV more in the first or 8 meV in the second, and that gain is counted. One that runs out of steps may have up to 50 meV left. The size correction (after Kumagai and Oba) uses a static permittivity of 10.0 to 10.5 by axis.", "The 4f electrons of Sm are held in the core, so any band edge, level or trapping that they would bring is left out.", "Only the nearest neighbours are listed, so longer bonds may be left out.", "A shallow level's depth isn't the hybrid's own, since the model takes its mass and permittivity from the study in r²SCAN.", "The remaining notes are on the crystal's structure and ground state.", "The gap in r²SCAN+rVV10 is typically 20 to 30% too narrow, by our tests.", "With spin–orbit coupling a gap in r²SCAN+rVV10 is usually too narrow, so it needn't be nearer the real one than the gap without."], "values": {"host_band_gap_eV": 1.75, "stable_charges": [1, 0], "transition_levels": [{"charges": "+1/0", "above_valence_band_eV": 1.73, "below_conduction_band_eV": 0.01, "kind": "shallow donor"}]}, "structure": {"cell": {"a": 13.283, "b": 7.594, "c": 7.158}, "sites": [["Cd", "8b", 0.1564, 0.1779, 0], ["Zn", "4a", 0, 0.3558, 0.4768], ["Te", "8b", 0.1562, 0.1794, 0.6063], ["Se", "4a", 0, 0.3562, 0.1321]], "relaxed_in": "r²SCAN+rVV10", "starting_structure": "a calculated one from the Alexandria database"}, "ground_state": {"method": "r²SCAN+rVV10", "program": "our DFT code", "energy_above_hull_meV_per_atom": 30, "magnetic_order": "none"}, "notes_on_the_results": {"notes": ["VASP then ran HSE06 on two of the defect's structures and on the perfect cell, with the atoms held. Those are the states that were stable in r²SCAN or might become so, and the hybrid hasn't tested any other charge. The valence-band top is the perfect cell's highest level, moved by r²SCAN's step from its k-point to the true top, and the gap of 1.7 eV is HSE06's by our DFT code. These values leave out spin–orbit coupling, which narrows the ground state's gap by 0.20 eV.", "As the Fermi level rises through the gap, the defect's charge goes from +1 to 0. (+1/0) is shallow: no deeper state of its electron was found, and a hydrogen-like model with a calculated band mass of 0.12 free-electron masses binds it by roughly 0.015 eV. No negative state was found to be stable in the gap.", "Counting from the valence-band top, the study from r²SCAN+rVV10's energies, in the same gap, has (+1/0) shallow, about 0.015 eV from the conduction-band bottom by a hydrogen-like model.", "At a charge of +1, it has 1 Se at 2.77 Å and 4 Te at 2.97 to 3.31 Å, where Cd had 1 Se at 2.65 Å and 3 Te at 2.82 Å, and lies 0.8 Å off the site."]}, "run_times": {"this_property": ["Our DFT code, r²SCAN single point, 2 runs (12 atoms): 11 s (36 k-points) and 20 s (120 k-points) on 4 vCPUs (AMD EPYC 9R45).", "Our DFT code, r²SCAN single point with band energies, 3 runs (12 atoms): from 31 s (64 k-points, bands at 4 k-points) to 43 s (36 k-points, bands at 51 k-points) on 4 vCPUs (Intel Xeon), summing to 1.9 min.", "Our DFT code, HSE06 single point (12 atoms, 48 k-points): 3.2 min on 16 vCPUs (AMD EPYC).", "Our DFT code, r²SCAN DFPT Γ-point phonons, permittivity and Born charges with their ground state (12 atoms, 72 k-points, 6×6×6 k-mesh for the density and further k-points of its own for the field's response): 3.8 min on 16 vCPUs (Intel Xeon).", "pydefect, finite-size charge corrections, 25 runs: 2 to 3 s each on 4 vCPUs, summing to 58 s.", "Its runs, timed or not, include those on the perfect crystal, and the semilocal search for the defect's structures."]}}